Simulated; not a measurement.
{"formula": "Cu", "space_group": "Fm-3m", "property": "the elastic constants, and the bulk, shear and Young's moduli", "method": {"name": "small strains, starting from the crystal as relaxed in r²SCAN+D3", "program": "our DFT code", "run_in": "r²SCAN+D3", "as_run": ["Our DFT code strained the relaxed crystal, in r²SCAN+D3."], "in_general": "The cell is strained slightly along each independent direction, its atoms are relaxed, and the elastic constants are read from the stresses, in the ground state's own method and magnetic order. The moduli are Hill's means for a dense polycrystal at 0 K. They say how a perfect crystal gives at first, and nothing of when it yields or breaks. Our DFT code, VASP or ABINIT gives the forces and stresses, and our own scripts fit the constants to them. Outside our DFT code they also relax the atoms, and they correct VASP's stress for its cutoff."}, "notes": ["Our DFT code strained the relaxed crystal, in r²SCAN+D3."], "caution": "Some of these results are doubtful; see the notes after them.", "structure": {"cell": {"a": 3.548}, "sites": [["Cu", "4a", 0, 0, 0]], "relaxed_in": "r²SCAN+D3", "starting_structure": "a measured one from the Crystallography Open Database"}, "values": {"bulk_modulus_in_GPa": 176, "shear_modulus_in_GPa": 63, "Young's_modulus_in_GPa": 169}, "notes_on_the_results": {"notes": ["Elastic constants in GPa (atoms relaxed under strains of about 2%): C₁₁ = 217, C₁₂ = 156, C₄₄ = 101.", "A polycrystal, by Hill's mean: bulk modulus 176 GPa, shear modulus 62.9 GPa, Young's modulus 169 GPa, Poisson's ratio 0.34. The crystal is so anisotropic that the mean is only a rough guide, since Reuss's and Voigt's bounds put the shear modulus between 52.9 and 72.9 GPa."]}, "run_times": {"this_calculation": ["Our DFT code, r²SCAN+D3 relaxation in a fixed cell for the elastic constants, 2 runs (1 atom, 32×32×32 k-mesh, 1 step): 8 to 9 s each on 16 vCPUs (AMD EPYC)."]}}